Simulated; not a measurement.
{"formula": "Hg3AsS4Br", "space_group": "P6_3mc", "property": "the gap, split-off energies, and Rashba and valley splittings of an insulator", "method": {"name": "a study of the band edges with spin–orbit coupling, starting from the crystal as relaxed in r²SCAN", "program": "dft", "settings": {"functional": "r2SCAN"}, "run_in": "r²SCAN with spin–orbit coupling", "as_run": ["The DFT code calculated the crystal again in r²SCAN with spin–orbit coupling, self-consistently and with no atom moved."], "in_general": "The DFT code finds the band edges self-consistently with spin–orbit coupling, on the ground state's structure. A Rashba or other linear coefficient is half the slope at which the spins' branches part, from where time reversal joins them. In r²SCAN, split-off energies lie typically 5% under the measurements in Carrier and Wei (arXiv:cond-mat/0403409). One giant Rashba splitting matches Sakano's photoemission (arXiv:1205.3005). The gaps are too narrow. The DFT code gives the levels and spins. Our own scripts take their differences and slopes, and take the crystal field out of a split-off energy by Hopfield's model."}, "notes": ["The DFT code calculated the crystal again in r²SCAN with spin–orbit coupling, self-consistently and with no atom moved."], "values": {"band_gap_with_spin–orbit_coupling_in_r²SCAN_in_eV": 1.78, "split-off_energy_of_the_valence_edge_in_r²SCAN_in_eV": null, "spin_splitting_at_the_valence_edge_in_r²SCAN_in_meV": 37, "linear_coefficient_of_the_valence_edge's_spin_splitting_in_r²SCAN_in_eV_Å": null, "share_of_Rashba's_pattern_in_the_valence_edge's_spins_in_r²SCAN_in_%": null, "share_of_the_valence_edge's_spins_on_one_axis_in_r²SCAN_in_%": null, "overall_share_of_the_valence_edge's_spins_on_one_axis_in_r²SCAN_in_%": null, "split-off_energy_of_the_conduction_edge_in_r²SCAN_in_eV": null, "spin_splitting_at_the_conduction_edge_in_r²SCAN_in_meV": 0, "linear_coefficient_of_the_conduction_edge's_spin_splitting_in_r²SCAN_in_eV_Å": null, "share_of_Rashba's_pattern_in_the_conduction_edge's_spins_in_r²SCAN_in_%": null, "share_of_the_conduction_edge's_spins_on_one_axis_in_r²SCAN_in_%": null, "overall_share_of_the_conduction_edge's_spins_on_one_axis_in_r²SCAN_in_%": null, "valley_splitting_of_the_valence_edge_in_r²SCAN_in_meV": 37}, "structure": {"cell": {"a": 7.505, "c": 9.626}, "sites": [["Hg", "6c", 0.496, 0.504, 0], ["As", "2a", 0, 0, 0.0128], ["S", "2b", "1/3", "2/3", 0.1328], ["S", "6c", 0.1492, 0.8508, 0.3874], ["Br", "2b", "1/3", "2/3", 0.7174]], "relaxed_in": "r²SCAN", "starting_structure": "a measured one from the Crystallography Open Database"}, "notes_on_the_results": {"notes": ["Band gap with the coupling: 1.78 eV, indirect, from a point near k = (0.25, 0.17, 0) to a point near k = (0, 0, 0.17), against 1.80 eV without it. Here k is in the reciprocal axes of the conventional cell.", "Without the coupling, neither edge is a threefold level that lies clear of the other bands, so no split-off energy is given.", "Spins at the valence edge: the band's two branches lie 37 meV apart. The edge is a valley away from the k-points at which time reversal makes them meet, so it has no linear coefficient. Of such points the band comes nearest to the edge at M, 25 meV lower, near which its branches part by 2αk, with α of 0.17 eV Å along [2 1 0] and next to nothing across it.", "Spins at the conduction edge: the band's two branches lie within 1 meV of each other. The edge lies 0.109 Å⁻¹ from Γ, where time reversal makes them meet, and 6.9 meV lower than the band there. That is more than the splitting, so the edge has been moved by something else, and no linear coefficient describes it. Close to Γ the band's branches part by 2αk, with α of 0.19 eV Å across [0 0 1] and next to nothing along it, which doesn't count as the edge's."]}, "run_times": {"this_calculation": ["r²SCAN+SOC single point with band energies (18 atoms, 3×3×3 k-mesh, with a search for the band edges over many further k-points): 77 s on 16 vCPUs (AMD EPYC)."]}}